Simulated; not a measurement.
{"formula": "Rb3NaCe2Te6", "space_group": "C2/m", "property": "electric field gradients and quadrupole couplings", "method": {"name": "r²SCAN+rVV10", "program": "dft", "known_error": "In our tests on 74 crystals, 83 quadrupole couplings of various elements lay typically 10% from the measured ones, and within 25% four times in five, though small ones can be far off."}, "notes": ["The gradients are for atoms at rest. Vzz is the tensor's principal value of largest size. A coupling is the size of eQVzz/h, for the isotope's tabulated quadrupole moment Q (Stone, IAEA, INDC(NDS)-0833, 2021). A site's number counts its element's sites in the structure's order.", "Spin–orbit coupling is left out, which can move the gradients at and beside Ce and Te. In our tests it moved some heavy elements' by next to nothing, and Bi's in Bi₂Se₃ by over half.", "The remaining notes are on the crystal's structure and ground state.", "r²SCAN leaves the 4f electron of trivalent Ce at the Fermi level, which can make an insulator a metal. A partly filled 4f shell has several states in r²SCAN, and a calculation can end in one that is up to 0.1 eV per atom above the lowest.", "Without spin–orbit coupling, a narrow gap in r²SCAN+rVV10 of a compound of Sb, Te, Hg or Tl can be too wide as well as too narrow.", "With spin–orbit coupling a gap in r²SCAN+rVV10 is usually too narrow, so it needn't be nearer the real one than the gap without."], "caution": "The crystal's structure or ground state is in some doubt; see the notes after the results.", "values": {"sites": {"Rb1": {"Vzz_1e21_V_per_m2": -3.9, "asymmetry": 0.07, "isotope": "87Rb", "quadrupole_coupling_size_MHz": 12.6, "highest_NQR_line_MHz": 6.3}, "Rb2": {"Vzz_1e21_V_per_m2": -3.39, "asymmetry": 0.1, "isotope": "87Rb", "quadrupole_coupling_size_MHz": 10.9, "highest_NQR_line_MHz": 5.48}, "Na": {"Vzz_1e21_V_per_m2": 0.188, "asymmetry": 0.41, "Vzz_axis": "at 68° to its shortest bond (to Te)", "isotope": "23Na", "quadrupole_coupling_size_MHz": 0.472, "highest_NQR_line_MHz": 0.242}, "Ce": {"Vzz_1e21_V_per_m2": 2.06, "asymmetry": 0.13}, "Te1": {"Vzz_1e21_V_per_m2": -2.06, "asymmetry": 0.23}, "Te2": {"Vzz_1e21_V_per_m2": -1.66, "asymmetry": 0.15}}}, "structure": {"cell": {"a": 7.982, "b": 13.817, "c": 8.754, "beta": 107.56}, "sites": [["Rb", "2a", 0, 0, 0], ["Rb", "4g", 0, 0.3417, 0], ["Na", "2d", 0, 0.5, 0.5], ["Ce", "4h", 0, 0.1676, 0.5], ["Te", "4i", 0.216, 0, 0.6993], ["Te", "8j", 0.2443, 0.3239, 0.7043]], "relaxed_in": "r²SCAN+rVV10", "starting_structure": "a calculated one from the Alexandria database"}, "ground_state": {"method": "r²SCAN+rVV10", "program": "dft", "energy_above_hull_meV_per_atom": 50, "magnetic_order": "none"}, "notes_on_the_results": {"notes": ["The remaining notes are on the crystal's structure and ground state.", "Its Ce comes out tetravalent, with no moment, which is doubtful in a compound without N, O, F or Cl: in our tests Ce was trivalent in all 30 such compounds that had a gap and a measured structure, though most of their formulas ask for that. So the real crystal, if it exists, may have moments on Ce, and then a narrower gap or none, whatever the method's usual error."]}, "run_times": {"this_property": ["r²SCAN+rVV10 single point with electric field gradients (12 atoms, 100 k-points): 21 s on 16 vCPUs (AMD EPYC)."]}}